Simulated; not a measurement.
{"formula": "CrSn2", "space_group": "Fddd", "property": "plasma frequency and Fermi velocity", "method": {"name": "r²SCAN", "program": "The DFT code and BoltzTraP2 26.3.1", "known_error": "In our tests on 28 metals, its plasma frequencies missed the measured ones by 13% in the median and were mostly too high, most of all in the magnets Fe and FeSn, at 1.7 and 2.6 times the measured."}, "notes": ["BoltzTraP2 interpolated the bands from 2304 irreducible k-points. The sums over the Fermi surface are at 300 K, without spin–orbit coupling, averaged over magnetic domains. The plasma frequency is Drude's, unscreened. All electrons are taken to have one mean free path λ, which isn't calculated. Correlations that make electrons heavier are left out.", "These are the figures of the magnetic order that is given, and can change much with that order.", "The remaining notes are on the crystal's structure and ground state.", "A real form can lie above another if it is made at high pressure or temperature. DFT can also misrank two forms, as r²SCAN puts rutile above anatase, and hcp Co above bcc.", "r²SCAN puts the magnetic metals Cr, Fe and Co too low in energy beside many of their compounds, so one that has been made can seem unstable, most of all where that element is among its competing phases. r²SCAN puts grey tin, the reference for Sn, about 0.1 eV per atom too far below white tin, the metal (against the real difference in Mehl et al., arXiv:2010.07168). So a metal's formation energy can be about 0.1 eV too high for each Sn atom, as our fit to measured intermetallics also finds, with a wide scatter. That changes its energy above the hull only where elemental Sn is a competing phase.", "r²SCAN can give a metal moments that are too large, or that the real one lacks, and can choose the wrong order.", "r²SCAN's large moments on Cr made several metals' volumes over 5% too large in our tests."], "caution": "Some of these results are doubtful; see the notes after them.", "values": {"plasma_frequency_eV": 2.74, "rms_fermi_velocity_1e5_m_per_s": 3.47, "resistivity_times_mean_free_path_1e-16_ohm_m2": 24.8, "lowest_plasma_frequency_eV": 2.43, "highest_plasma_frequency_eV": 3.0, "resistivity_times_mean_free_path_along_best_axis_1e-16_ohm_m2": 20.8, "resistivity_times_mean_free_path_along_worst_axis_1e-16_ohm_m2": 28.8}, "structure": {"origin_choice": 2, "cell": {"a": 5.62, "b": 9.803, "c": 18.782}, "sites": [["Cr", "16g", 0.125, 0.125, 0.2527], ["Sn", "16f", 0.125, 0.2907, 0.125], ["Sn", "16g", 0.125, 0.125, 0.5418]], "relaxed_in": "r²SCAN", "starting_structure": "a measured one from the Crystallography Open Database"}, "ground_state": {"method": "r²SCAN", "program": "dft", "energy_above_hull_meV_per_atom": 119, "magnetic_order": "antiferromagnetic"}, "notes_on_the_results": {"notes": ["The plasma frequency is 3.00 eV along a, 2.76 along b and 2.43 along c, with a root mean square of 2.74.", "The resistivity times λ is 20.8 × 10⁻¹⁶ Ω m² along a, 26.3 along b and 28.8 along c, with a harmonic mean of 24.8.", "These figures aren't quite converged: between the two densest k-meshes that were used, the lowest, the middle and the highest plasma frequency differ by 0.07, 0.09 and 0.10 eV, and their root mean square by 3%.", "The remaining notes are on the crystal's structure and ground state.", "Its volume ends 10% larger than in the measured structure from which it began, which is beyond the usual error.", "Another structure of this formula, one built by analogy in space group I4/mcm, lies 41 meV per atom below the crystal.", "In its magnetic order, a distortion strains the crystal by up to 0.9% and shifts atoms by up to 0.09 Å, which is averaged out in the structure that is given."]}, "run_times": {"this_property": ["r²SCAN single point with band energies, 15 runs (24 atoms, 180 k-points, spin-polarised): from 2.4 min (bands at 46 k-points) to 12 min (bands at 384 k-points) on 16 vCPUs, summing to 98 min.", "BoltzTraP2, band interpolation and Boltzmann transport, 5 runs (24 atoms, 24 bands): from 4 s (46 irreducible k-points) to 31 s (2,304 irreducible k-points) on 4 vCPUs (AMD EPYC), summing to 52 s.", "Together these used 26 vCPU-hours."]}}